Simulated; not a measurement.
{"formula": "NaDySiO4", "space_group": "Pnma", "property": "refractive index and optical absorption", "method": {"name": "r²SCAN by independent particles, moved to HSE06's gap, without excitons, local fields, phonons or spin–orbit coupling", "program": "our DFT code", "known_error": "We have no test with 4f electrons held in the core, and in our tests on 54 other crystals with direct gaps over 1.2 eV, it missed the refractive index measured below the gap by 3% on average."}, "notes": ["The 4f electrons of Dy are held in the core, so every transition from or to them is missing, and the real crystal can absorb light below these onsets.", "The onsets share the error of HSE06's gap. In our tests on 19 crystals other than halides to which it gave over 6 eV, HSE06 missed the measured gap, mostly an edge of absorption, by 0.65 eV on average, and was usually too narrow.", "The remaining notes are on the crystal's structure and ground state.", "Dy is calculated as trivalent, with its 4f electrons held in the core, so their moment and levels are left out. Its PAW file is pslibrary's, regenerated with an added f projector that was set by agreement with VASP.", "The gap in r²SCAN is usually too narrow, but the 4f levels that are left out, above all Pr's and Tb's, can really lie inside a wide gap, and make the real one narrower still."], "caution": "The crystal's structure or ground state is in some doubt; see the notes after the results.", "values": {"refractive_index_at_long_wavelengths": 1.67, "electronic_permittivity": 2.79, "refractive_index_at_589_nm": 1.69, "refractive_index_at_589_nm_by_polarisation": {"along a": 1.7, "along b": 1.68, "along c": 1.67}, "birefringence_at_long_wavelengths": 0.031, "birefringence_at_589_nm": 0.033, "abbe_number": 61, "onset_of_direct_absorption_at_1_per_μm_eV": 6.64, "onset_above_band_gap_eV": 0.62, "onset_of_direct_absorption_at_10_per_μm_eV": 7.44, "direct_absorption_at_589_nm_per_μm": 0, "efficiency_of_an_ideal_solar_cell_0.5_μm_thick_by_direct_absorption_percent": 0.0}, "structure": {"cell": {"a": 11.159, "b": 6.404, "c": 5.125}, "sites": [["Na", "4a", 0, 0, 0], ["Dy", "4c", 0.2197, 0.25, 0.4997], ["Si", "4c", 0.4007, 0.25, 0.0628], ["O", "4c", 0.0375, 0.25, 0.3305], ["O", "4c", 0.3876, 0.25, 0.7498], ["O", "8d", 0.1709, 0.5519, 0.7024]], "relaxed_in": "r²SCAN", "starting_structure": "a guess, made by putting other elements into another crystal's structure, and relaxing or resizing it with learned potentials"}, "ground_state": {"method": "r²SCAN", "program": "our DFT code", "energy_above_hull_meV_per_atom": 0, "magnetic_order_without_4f_moments": "none"}, "notes_on_the_results": {"notes": ["Every transition is moved up by 1.10 eV, which makes the least direct gap 6.19 eV, as in HSE06. The band gap in HSE06 is 6.02 eV, and without phonons nothing is absorbed between the two.", "The transition across r²SCAN's least direct gap, at Γ, is forbidden or nearly so: its Kane energy 2|p|²/m is under 0.01 eV. The first transition at that point whose mean Kane energy is 1 eV or more lies 0.43 eV higher.", "Direct absorption that is under 1 per μm, but can still matter in a thick piece, begins at the least direct gap of 6.19 eV.", "Some polarisation reaches 1 per μm at 6.55 eV, and at 7.11 eV all of them do, a spread of 0.56 eV. By axis, it is first reached at 6.85 eV along a, 6.55 eV along b and 7.11 eV along c.", "Up to 13 eV, the mean ε₂, smoothed by 0.1 eV, has peaks of 3.3 at 9.2 eV and 3.5 at 10.8 eV.", "The remaining notes are on the crystal's structure and ground state.", "Learned potentials relaxed some other structures of this formula and put them higher, and DFT didn't calculate them, so one may still be lower."]}, "run_times": {"this_property": ["Our DFT code, HSE06 single point with band energies (28 atoms, 18 k-points, bands at 6 k-points): 3.1 min on 16 vCPUs (Intel Xeon).", "Our DFT code, r²SCAN single point with independent-particle optics (28 atoms, 48 k-points, 24-point k-mesh for the optics, 197 bands, k·p interpolation between the k-points): 3.2 min on 4 vCPUs (Intel Xeon).", "Our DFT code, r²SCAN single point with independent-particle optics (28 atoms, 48 k-points, 1 k-point for the optics, 72 empty bands): 55 s on 4 vCPUs (Intel Xeon).", "Together these used 67 vCPU-minutes."]}}